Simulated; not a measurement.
{"formula": "LiSO3Cl", "space_group": "C2/m", "property": "refractive index and optical absorption", "method": {"name": "r²SCAN+rVV10 by independent particles, moved to HSE06's gap, without excitons, local fields, phonons or spin–orbit coupling", "program": "dft", "known_error": "In our tests on 54 crystals with direct gaps over 1.2 eV, it missed the refractive index measured below the gap by 3% on average, while Abbe numbers were about a quarter too high, and absorption near the edge was often only half the measured."}, "notes": ["Local fields would lower the index and the absorption most for light polarised perpendicular to its layers. In our tests on four layered semiconductors, that index less the one within the layers was 0.2 to 0.6 too high, so a large birefringence may be half the real one, and a small one many times too small or of the wrong sign.", "The onsets share the error of HSE06's gap. In our tests on 19 crystals other than halides to which it gave over 6 eV, HSE06 missed the measured gap, mostly an edge of absorption, by 0.65 eV on average, and was usually too narrow.", "The remaining notes are on the crystal's structure and ground state.", "The gap in r²SCAN+rVV10 is typically 20 to 30% too narrow, by our tests."], "caution": "The crystal's structure or ground state is in some doubt; see the notes after the results.", "values": {"refractive_index_at_long_wavelengths": 1.58, "electronic_permittivity": 2.51, "refractive_index_at_589_nm": 1.6, "refractive_index_at_589_nm_by_polarisation": {"nearly perpendicular to the bc plane": 1.55, "along b": 1.56, "at 3° from c": 1.68}, "birefringence_at_long_wavelengths": 0.126, "birefringence_at_589_nm": 0.137, "abbe_number": 59, "onset_of_direct_absorption_at_1_per_μm_eV": 6.92, "onset_above_band_gap_eV": 0.48, "onset_of_direct_absorption_at_10_per_μm_eV": 7.77, "direct_absorption_at_589_nm_per_μm": 0, "efficiency_of_an_ideal_solar_cell_0.5_μm_thick_by_direct_absorption_percent": 0.0}, "structure": {"cell": {"a": 8.715, "b": 7.554, "c": 5.845, "beta": 93.71}, "sites": [["Li", "4g", 0, 0.1918, 0], ["S", "4i", 0.2942, 0, 0.2192], ["Cl", "4i", 0.283, 0, 0.567], ["O", "4i", 0.1325, 0, 0.1334], ["O", "8j", 0.1271, 0.3384, 0.8309]], "relaxed_in": "r²SCAN+rVV10", "starting_structure": "a calculated one, made by putting other elements into a structure from the Materials Project or the Crystallography Open Database and relaxing it with the learned potential PET-OMat"}, "ground_state": {"method": "r²SCAN+rVV10", "program": "dft", "energy_above_hull_meV_per_atom": 0, "magnetic_order": "none"}, "notes_on_the_results": {"notes": ["Every transition is moved up by 1.29 eV, which makes the least direct gap 6.44 eV, as in HSE06. That is also its band gap.", "The transition across r²SCAN+rVV10's least direct gap, at Γ, is forbidden or nearly so: its Kane energy 2|p|²/m is under 0.01 eV. The first transition at that point whose mean Kane energy is 1 eV or more lies 1.24 eV higher.", "Direct absorption that is under 1 per μm, but can still matter in a thick piece, begins at the least direct gap of 6.44 eV.", "Some polarisation reaches 1 per μm at 6.86 eV, and at 7.10 eV all of them do, a spread of 0.24 eV. The first polarisation lies along b and the last at 46° from c, 90° apart.", "Up to 13 eV, the mean ε₂, smoothed by 0.1 eV, has peaks of 3.0 at 8.7 eV and 3.5 at 11.2 eV.", "The remaining notes are on the crystal's structure and ground state.", "The crystal's relaxation moved far from the starting structure."]}, "run_times": {"this_property": ["HSE06 single point with band energies (12 atoms, 30 k-points, bands at 4 k-points): 17 s on 16 vCPUs (Intel Xeon).", "r²SCAN+rVV10 single point with independent-particle optics (12 atoms, 96 k-points, 48-point k-mesh for the optics, 74 bands, k·p interpolation between the k-points): 45 s on 4 vCPUs (Intel Xeon).", "r²SCAN+rVV10 single point with independent-particle optics (12 atoms, 96 k-points, 1 k-point for the optics, 25 empty bands): 26 s on 4 vCPUs (Intel Xeon).", "Together these used 9.3 vCPU-minutes."]}}